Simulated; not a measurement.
{"formula": "Cs2ZnTiSe4", "space_group": "Fddd", "property": "spin–orbit splittings at the band edges", "method": {"name": "r²SCAN with spin–orbit coupling", "program": "dft", "known_error": "In our tests on 11 semiconductors with no atom heavier than tellurium, r²SCAN's split-off energies were typically 5% under the measured ones (in Carrier and Wei, arXiv:cond-mat/0403409), while its gaps are usually too narrow, and its spin splittings have had only one test against measurement (Sakano et al., arXiv:1205.3005)."}, "notes": ["The bands, and so the gap, were made self-consistent with spin–orbit coupling, with no atom moved.", "The crystal has an inversion, which with time reversal keeps every level twofold, so no band's spins are split.", "The remaining notes are on the crystal's structure and ground state.", "The gap in r²SCAN+rVV10 is typically 20 to 30% too narrow, by our tests."], "structure": {"origin_choice": 2, "cell": {"a": 5.928, "b": 14.224, "c": 25.297}, "sites": [["Cs", "16g", 0.125, 0.125, 0.4465], ["Zn", "8a", 0.125, 0.125, 0.125], ["Ti", "8b", 0.125, 0.125, 0.625], ["Se", "32h", 0.1157, 0.2795, 0.9285]], "relaxed_in": "r²SCAN+rVV10", "starting_structure": "a guess, made by putting other elements into another crystal's structure, and relaxing or resizing it with learned potentials"}, "values": {"r²SCAN_gap_without_the_coupling_eV": 2.21, "r²SCAN_gap_with_the_coupling_eV": 2.2, "valence_top_at": "Γ", "conduction_bottom_at": "Γ", "valence_spin_splitting_meV": 0, "valence_spin_splitting_coefficient_α_eV_Å": 0, "conduction_spin_splitting_meV": 0, "conduction_spin_splitting_coefficient_α_eV_Å": 0}, "ground_state": {"method": "r²SCAN+rVV10", "program": "dft", "energy_above_hull_meV_per_atom": 0, "magnetic_order": "none"}, "notes_on_the_results": {"notes": ["Without the coupling, neither edge is a threefold level that lies clear of the other bands, so no split-off energy is given."]}, "run_times": {"this_property": ["r²SCAN single point, 2 runs (16 atoms): 20 s (20 k-points) and 39 s (80 k-points) on 4 vCPUs (Intel Xeon).", "r²SCAN single point with band energies (16 atoms, 20 k-points, bands at 45 k-points): 22 s on 16 vCPUs (Intel Xeon).", "r²SCAN single point with band energies (16 atoms, 20 k-points, bands at 4 k-points): 22 s on 4 vCPUs (Intel Xeon).", "r²SCAN+SOC single point with band energies (16 atoms, 20 k-points, with a search for the band edges over many further k-points): 17 s on 16 vCPUs (AMD EPYC).", "Together these used 16 vCPU-minutes."]}}